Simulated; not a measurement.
{"formula": "La5B4N9", "space_group": "Pbcm", "property": "electric field gradients and quadrupole couplings", "method": {"name": "r²SCAN", "program": "dft", "known_error": "In our tests on 74 crystals, 83 quadrupole couplings of various elements lay typically 10% from the measured ones, and within 25% four times in five, though small ones can be far off."}, "notes": ["The gradients are for atoms at rest. Vzz is the tensor's principal value of largest size. A coupling is the size of eQVzz/h, for the isotope's tabulated quadrupole moment Q (Stone, IAEA, INDC(NDS)-0833, 2021). A site's number counts its element's sites in the structure's order.", "The remaining notes are on the crystal's structure and ground state.", "The gap in r²SCAN is typically 20 to 30% too narrow, by our tests."], "structure": {"cell": {"a": 9.804, "b": 12.632, "c": 7.704}, "sites": [["La", "4c", 0.0101, 0.25, 0], ["La", "4d", 0.0053, 0.0049, 0.25], ["La", "4d", 0.3602, 0.8218, 0.25], ["La", "8e", 0.3456, 0.0853, 0.0035], ["B", "4d", 0.2441, 0.2588, 0.25], ["B", "4d", 0.4336, 0.5855, 0.25], ["B", "8e", 0.2263, 0.6288, 0.094], ["N", "4d", 0.1541, 0.3533, 0.25], ["N", "4d", 0.16, 0.6758, 0.25], ["N", "4d", 0.1785, 0.1533, 0.25], ["N", "4d", 0.3916, 0.2735, 0.25], ["N", "4d", 0.4669, 0.0022, 0.25], ["N", "8e", 0.1426, 0.5865, 0.5392], ["N", "8e", 0.3758, 0.6205, 0.0832]], "relaxed_in": "r²SCAN", "starting_structure": "a calculated one from the Materials Project"}, "values": {"sites": {"La1": {"Vzz_1e21_V_per_m2": -8.45, "asymmetry": 0.6, "isotope": "139La", "quadrupole_coupling_size_MHz": 42.1, "highest_NQR_line_MHz": 8.68}, "La2": {"Vzz_1e21_V_per_m2": 12.4, "asymmetry": 0.45, "isotope": "139La", "quadrupole_coupling_size_MHz": 61.5, "highest_NQR_line_MHz": 12.9}, "La3": {"Vzz_1e21_V_per_m2": -9.36, "asymmetry": 0.73, "isotope": "139La", "quadrupole_coupling_size_MHz": 46.6, "highest_NQR_line_MHz": 9.43}, "La4": {"Vzz_1e21_V_per_m2": -14.7, "asymmetry": 0.6, "isotope": "139La", "quadrupole_coupling_size_MHz": 73.0, "highest_NQR_line_MHz": 15.0}, "B1": {"Vzz_1e21_V_per_m2": 2.41, "asymmetry": 0.13, "Vzz_axis": "along c", "isotope": "11B", "quadrupole_coupling_size_MHz": 2.37, "highest_NQR_line_MHz": 1.19}, "B2": {"Vzz_1e21_V_per_m2": 2.67, "asymmetry": 0.23, "Vzz_axis": "at 88° to its shortest bond (to N)", "isotope": "11B", "quadrupole_coupling_size_MHz": 2.62, "highest_NQR_line_MHz": 1.32}, "B3": {"Vzz_1e21_V_per_m2": 2.53, "asymmetry": 0.42, "Vzz_axis": "at 90° to its shortest bond (to N)", "isotope": "11B", "quadrupole_coupling_size_MHz": 2.48, "highest_NQR_line_MHz": 1.28}, "N1": {"Vzz_1e21_V_per_m2": 2.63, "asymmetry": 0.39, "isotope": "14N", "quadrupole_coupling_size_MHz": 1.3, "highest_NQR_line_MHz": 1.1}, "N2": {"Vzz_1e21_V_per_m2": -2.81, "asymmetry": 0.08, "isotope": "14N", "quadrupole_coupling_size_MHz": 1.39, "highest_NQR_line_MHz": 1.07}, "N3": {"Vzz_1e21_V_per_m2": 3.2, "asymmetry": 0.34, "isotope": "14N", "quadrupole_coupling_size_MHz": 1.58, "highest_NQR_line_MHz": 1.32}, "N4": {"Vzz_1e21_V_per_m2": 3.47, "asymmetry": 0.35, "isotope": "14N", "quadrupole_coupling_size_MHz": 1.71, "highest_NQR_line_MHz": 1.43}, "N5": {"Vzz_1e21_V_per_m2": 2.68, "asymmetry": 0.75, "isotope": "14N", "quadrupole_coupling_size_MHz": 1.33, "highest_NQR_line_MHz": 1.24}, "N6": {"Vzz_1e21_V_per_m2": 3.26, "asymmetry": 0.48, "isotope": "14N", "quadrupole_coupling_size_MHz": 1.61, "highest_NQR_line_MHz": 1.4}, "N7": {"Vzz_1e21_V_per_m2": -2.84, "asymmetry": 0.31, "isotope": "14N", "quadrupole_coupling_size_MHz": 1.4, "highest_NQR_line_MHz": 1.16}}}, "ground_state": {"method": "r²SCAN", "program": "dft", "energy_above_hull_meV_per_atom": 3, "magnetic_order": "none"}, "notes_on_the_results": {"notes": ["By Löwdin's projections, B1's p orbital along the axis of Vzz holds 0.68 electrons, and the two across it 0.75 each on average; B2's p orbital along the axis of Vzz holds 0.59 electrons, and the two across it 0.74 each on average; B3's p orbital along the axis of Vzz holds 0.62 electrons, and the two across it 0.74 each on average. These counts move charge from anions to cations, so they compare only between sites with like neighbours, and to about 0.03 electron. In our tests an imbalance of under 0.2 electron followed the gradient poorly."]}, "run_times": {"this_property": ["r²SCAN single point with electric field gradients (72 atoms, 54 k-points): 31 s on 16 vCPUs (AMD EPYC).", "r²SCAN single point (72 atoms, 54 k-points): 78 s on 16 vCPUs (AMD EPYC).", "Together these used 29 vCPU-minutes."]}}